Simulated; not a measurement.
{"property": "local vibrational modes of a defect", "host": "bulk 2H-MoS₂", "formula": "MoS2", "defect": "C on a site of S paired with a vacancy of S", "symbol": "C_S–v_S", "charge": "-1", "space_group_of_the_host": "P6_3/mmc", "series": ["Local modes of C on a site of S paired with another defect, in bulk 2H-MoS₂", "Local modes of C_S–v_S in bulk 2H-MoS₂, by charge", "Local modes of C_S–v_S(-1) across hosts"], "method": "Every value is calculated by DFT, and not measured, in the plane-wave PAW program VASP 6.6.1, and is in the meta-GGA r²SCAN unless it's under another method's name. The cell has 72 sites, on the measured lattice (Physical Review B 65, 0921051, 2002), with one mean-value k-point, a cutoff of 500 eV and the PAW files C_GW_new, Mo_sv_GW and S_GW. Its charge has a uniform background, and its forces no correction for that. Each run began with a rough one in PBEsol, from neutral atoms, whose mismatch in charge can set off a BRMIX warning there. The form and spin that it starts from were the lowest at this charge in HSE06, in a search of many sites, shapes and spins in our DFT code, on an earlier build, in which this charge is stable for some Fermi levels. That leaves out states whose carrier spreads into the host's bands. Such a search misses a lower form in about 4% of cases. r²SCAN relaxed that start, and moved the light atom (C#1) by ±0.02 Å along three axes. The other force constants began as the perfect supercell's in r²SCAN, with guessed springs for new bonds. Those that a local mode needs were then calculated, by further moves along it, until at least 95% of it lay along calculated moves. That analysis is by our own code. To compare methods, the screened hybrid HSE06 and the GGAs PBEsol and RPBE were each set to relax the defect in that cell, and to move it there along the highest of those modes, up to three (only the highest of a degenerate set), allowing for a small change in their shape. All keep that one lattice. Each method's own would change its values. There is no dispersion term, spin–orbit coupling, temperature or zero-point expansion of the lattice.", "lab_check": "For modes of heavier atoms, r²SCAN passed a check against 45 measured lines in semiconductors, with none in an oxide. It found no mode for one. Its harmonic values of the rest were 2.0% off on average and 9% at worst, and its changes between defects in one host were 8% off, with the right sign in 269 of the 270 that were over 3%. HSE06 was about 2% off, and PBEsol and RPBE 3 to 4% too low. Over both H and heavier atoms, 45 isotope shifts were 4.6% off. Most of the measured lines were read in abstracts, reviews and tables, and no mode in a gap of the host's bands was among them.", "known_error": "In 95 defects in oxides, nitrides and other crystals with wide gaps, a cell of about twice this size changed local modes by 0.5% on average and 2.6% at most, but for one that relaxed otherwise. A 2×2×2 k-mesh changed those of about 120 defects by 0.2% on average and 3% at most. Harder PAW files at 950 eV changed 115 defects' modes by 0.5% on average and 7% at most. Moving every atom changed three defects' by at most 0.2%. A mode near a band's edge can count as local in one cell and not in another, and one can be missed if it's weakly localised, above all in a gap, or if it lies mostly on a displaced neighbour. Under 1,000 cm⁻¹ HSE06's values, which come from its forces, are now and then rough. ", "definitions": "A local mode here lies outside the perfect crystal's phonon bands (over 1% above their top, or in a gap and 2.5% clear of them), and has at least 30% of its kinetic energy on the light atoms and their neighbours. The defect's other atoms may have modes of their own, which are given apart, and only where they were calculated and lie over 2% above the bands. The point group is that of the atoms within about 3 Å of the defect, to 0.05 Å. Modes that it makes degenerate are given as one, at their mean, since the cell's shape and its k-points can split them, and can lower the point group too. Wavenumbers are harmonic unless they're called anharmonic, and are for each element's commonest isotope. Whether a mode shows in infrared absorption or Raman scattering isn't calculated. A light atom's force constants and own wavenumbers are with every other atom held, along its three principal axes, and aren't lines of a spectrum. Its quartiles are those of the wavenumbers among which its kinetic energy along that axis is shared once all atoms move. Inside the host's bands these are rough, since they rest mostly on the perfect crystal's force constants, and are no sharp lines. A small v is a vacancy.", "structure_in_r²SCAN": {"shape": "One C lies 0.89 Å from a 3-fold site of S, with 3 Mo at 1.96 Å. A 3-fold site of S is empty, 2.22 Å from the C.", "point_group": "Cs, but within 0.15 Å of C3v", "atoms_Å": {"C#1": "0.000 0.000 0.000", "Mo#2": "-0.001 -1.831 0.693", "Mo#3": "1.634 0.878 0.640", "Mo#4": "-1.635 0.877 0.641"}, "largest_force_left_eV/Å": 0.007}, "electrons_in_r²SCAN": {"net_spin_μB": 1, "moments_in_the_atoms'_spheres_μB": {"Mo#3": 0.4, "Mo#4": 0.4}, "least_gap_within_one_spin_at_the_k_point_eV": 0.44, "energies_of_other_net_spins_above_it_unrelaxed_eV": {"3 μB": 0.81}}, "top_of_the_host's_phonon_bands_in_r²SCAN": "476 cm⁻¹, from the force constants of a perfect cell of 120 sites. Those lack the long-range field of the longest longitudinal optical waves, which may lie higher, or in a gap. Without that field a gap among the optical bands can also close, and a mode in it then isn't listed.", "local_modes": [{"r²SCAN_wavenumber_cm⁻¹": 732, "degeneracy": 1, "lies": "54% above the host's phonon bands", "shares_of_its_kinetic_energy": {"C#1": 0.93, "Mo#3": 0.03, "Mo#4": 0.03}, "moves_for_a_longest_of_1": {"C#1": "-1.00 -0.09 0.00", "Mo#3": "0.06 0.02 0.01", "Mo#4": "0.05 -0.02 -0.01"}, "changes_of_bonds_with_those_moves": {"C#1–Mo#3": 0.93, "C#1–Mo#4": -0.85}, "direction_of_C#1's_move": "90° from the c axis", "isotopes_in_r²SCAN": [{"change": "¹³C in place of ¹²C at C#1", "wavenumber_cm⁻¹": 705, "shift_cm⁻¹": -26.9}], "by_method_cm⁻¹": {"r²SCAN": 732, "HSE06": 739, "PBEsol": 718, "RPBE": 715}, "methods'_range_as_%_of_their_mean": 3.3}, {"r²SCAN_wavenumber_cm⁻¹": 720, "degeneracy": 1, "lies": "51% above the host's phonon bands", "shares_of_its_kinetic_energy": {"C#1": 0.93, "Mo#2": 0.05}, "moves_for_a_longest_of_1": {"C#1": "-0.09 0.99 -0.05", "Mo#2": "0.00 -0.08 0.02"}, "changes_of_bonds_with_those_moves": {"C#1–Mo#2": 1.03, "C#1–Mo#3": -0.38, "C#1–Mo#4": -0.54}, "direction_of_C#1's_move": "87° from the c axis", "isotopes_in_r²SCAN": [{"change": "¹³C in place of ¹²C at C#1", "wavenumber_cm⁻¹": 693, "shift_cm⁻¹": -26.3}], "by_method_cm⁻¹": {"r²SCAN": 720, "HSE06": 718, "PBEsol": 707, "RPBE": 703}, "methods'_range_as_%_of_their_mean": 2.4}, {"r²SCAN_wavenumber_cm⁻¹": 532, "degeneracy": 1, "lies": "12% above the host's phonon bands", "shares_of_its_kinetic_energy": {"C#1": 0.72, "Mo#3": 0.08, "Mo#4": 0.07, "Mo#2": 0.06}, "moves_for_a_longest_of_1": {"C#1": "0.00 -0.06 -1.00", "Mo#2": "0.00 -0.07 0.07", "Mo#3": "0.08 0.05 0.07", "Mo#4": "-0.08 0.05 0.07"}, "changes_of_bonds_with_those_moves": {"C#1–Mo#2": 0.39, "C#1–Mo#3": 0.46, "C#1–Mo#4": 0.46}, "direction_of_C#1's_move": "3° from the c axis", "isotopes_in_r²SCAN": [{"change": "¹³C in place of ¹²C at C#1", "wavenumber_cm⁻¹": 518, "shift_cm⁻¹": -14.6}], "by_method_cm⁻¹": {"r²SCAN": 532, "HSE06": 540, "PBEsol": 529, "RPBE": 533}, "methods'_range_as_%_of_their_mean": 2.1}], "light_atoms_in_r²SCAN": [{"atom": "C#1", "neighbours_Å": {"Mo#2": 1.958, "Mo#3": 1.962, "Mo#4": 1.963}, "principal_axes": [{"axis": "-1.00 -0.08 0.00", "force_constant_eV/Å²": 22.2, "own_wavenumber_cm⁻¹": 709, "quartiles_cm⁻¹": [730, 730, 730]}, {"axis": "-0.08 1.00 -0.05", "force_constant_eV/Å²": 21.4, "own_wavenumber_cm⁻¹": 696, "quartiles_cm⁻¹": [720, 720, 720]}, {"axis": "0.00 0.05 1.00", "force_constant_eV/Å²": 10.1, "own_wavenumber_cm⁻¹": 478, "quartiles_cm⁻¹": [460, 530, 530]}]}], "bonds_by_method_Å": {"mean from C#1 to Mo#2, Mo#3 and Mo#4": {"r²SCAN": 1.961, "HSE06": 1.958, "PBEsol": 1.965, "RPBE": 1.969}}, "host_crystal": {"primitive_cell_Å": ["3.1690 0.0000 0.0000", "-1.5845 2.7444 0.0000", "0.0000 0.0000 12.3240"], "supercell_matrices": {"72 sites": [[2, 4, 0], [2, -2, 0], [-1, 0, -1]]}}, "run_times": ["r²SCAN relaxation, force constants and local modes, in VASP, in the small cell (71 atoms): 2,645 s on 16 vCPUs (AMD EPYC).", "HSE06 relaxation and displacements, in VASP, in the small cell (71 atoms): 15,200 s on 32 vCPUs (AMD EPYC).", "PBEsol relaxation and displacements, in VASP, in the small cell (71 atoms): 1,338 s on 16 vCPUs (AMD EPYC).", "RPBE relaxation and displacements, in VASP, in the small cell (71 atoms): 938 s on 16 vCPUs (AMD EPYC).", "r²SCAN single point at another spin, in VASP, in the small cell (71 atoms): 254 s on 16 vCPUs (AMD EPYC)."]}